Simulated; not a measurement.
{"formula": "Ca2Pd5Pt5", "space_group": "Pmmm", "property": "relaxed structure and formation energy", "method": {"name": "r²SCAN", "program": "our DFT code", "known_error": "On alloys and other crystals with few anions or none in our tests, it missed measured formation enthalpies by 0.05 eV per atom and volumes by 1.5% on average. Its competing phases and elements may have used any of our builds. Put on one zero, their energies agreed within 0.13 meV per atom in nine of ten, but about one magnetic run in fifty ended in another state."}, "notes": ["A learned potential took the relaxation's first steps, and DFT finished it. No distortion of lower symmetry was looked for, except any that an order of spins or orbitals brings, so the crystal may be unstable against one.", "The values with spin–orbit coupling rest on a further run, with no atom moved. All the others leave it out. In our tests on six compounds, our DFT code and VASP differed by 0.01 eV per atom on average in the coupling's effect on the formation energy.", "The hull is built from a list of measured and predicted phases of these elements, in the same method. Most of those were relaxed by a learned potential and then loosely by DFT, which in a few left the potential's cell as it was.", "In our tests the cohesive energies of 22 transition metals missed by 0.4 eV per atom on average, and a compound carries its elements' errors in proportion.", "The states at the Fermi level are averaged over about 0.1 eV.", "A label such as Ca1 counts that element's sites, in the structure's order.", "The formation energy is relative to fcc Ca, fcc Pd (ferromagnetic in r²SCAN, unlike the real metal; the moments lower that metal by about 10 meV per Pd atom) and fcc Pt.", "Our list of phases has no other structure of this formula, so none was compared."], "structure": {"cell": {"a": 4.418, "b": 5.31, "c": 9.194}, "sites": [["Ca", "1a", 0, 0, 0], ["Ca", "1g", 0, 0.5, 0.5], ["Pd", "1d", 0.5, 0, 0.5], ["Pd", "2q", 0, 0, 0.3317], ["Pd", "2r", 0, 0.5, 0.1673], ["Pt", "1f", 0.5, 0.5, 0], ["Pt", "4v", 0.5, 0.2489, 0.2486]], "relaxed_in": "r²SCAN", "before_relaxation": {"source": "a calculated one from the Alexandria database", "space_group": "Pmmm", "cell": {"a": 4.461, "b": 5.35, "c": 9.286}, "sites": [["Ca", "1a", 0, 0, 0], ["Ca", "1g", 0, 0.5, 0.5], ["Pd", "1d", 0.5, 0, 0.5], ["Pd", "2q", 0, 0, 0.331], ["Pd", "2r", 0, 0.5, 0.1668], ["Pt", "1f", 0.5, 0.5, 0], ["Pt", "4v", 0.5, 0.2489, 0.2486]]}}, "values": {"formation_energy_eV_per_atom": -0.52, "energy_above_hull_meV_per_atom": 30, "cohesive_energy_eV_per_atom": 4.94, "band_gap_eV": 0.0, "states_at_fermi_level_per_eV_per_atom": 0.65, "unenhanced_sommerfeld_coefficient_mJ_per_K2_per_mol_of_atoms": 1.52, "density_g_per_cm3": 12.22, "volume_Å3_per_atom": 17.97, "magnetic_order": "none", "formation_energy_with_spin_orbit_eV_per_atom": -0.508, "band_gap_with_spin_orbit_eV": 0.0, "states_at_fermi_level_with_spin_orbit_per_eV_per_atom": 0.66, "dimensions_of_bonding": 3, "is_polar": false, "nearest_neighbours_Å": {"Pt–Pt": 2.64, "Pd–Pt": 2.66, "Ca–Pd": 3.05}, "neighbours": {"Ca1": "6 Pd (2 at 3.05 and 4 at 3.07 Å) and 12 Pt (8 at 3.44 and 4 at 3.45 Å)", "Ca2": "10 Pd (2 at 3.06, 4 at 3.07 and 4 at 3.45 Å) and 8 Pt at 3.46 Å", "Pd1": "4 Pt at 2.66 Å, 4 Pd at 2.70 Å and 4 Ca at 3.45 Å [distorted icosahedron]", "Pd2": "4 Pt at 2.69 Å, 5 Pd (2 at 2.70, 2 at 3.06 and 1 at 3.09 Å) and 3 Ca (1 at 3.05 and 2 at 3.07 Å)", "Pd3": "6 Pt at 2.69 Å, 3 Pd (2 at 3.06 and 1 at 3.08 Å) and 3 Ca (1 at 3.06 and 2 at 3.07 Å)", "Pt1": "4 Pt at 2.65 Å, 4 Pd at 2.69 Å and 4 Ca at 3.45 Å [distorted icosahedron]", "Pt2": "3 Pt (1 at 2.64, 1 at 2.65 and 1 at 2.67 Å), 5 Pd (1 at 2.66 and 4 at 2.69 Å) and 4 Ca (2 at 3.44 and 2 at 3.46 Å) [distorted icosahedron]"}, "lowest_mixture_of_other_formulas": [{"formula": "Ca3Pd2Pt7", "space_group": "R-3m", "share_of_atoms": 0.667, "formation_energy_eV_per_atom": -0.821, "structure_is_from": "OQMD"}, {"formula": "Pd7Pt", "space_group": "Fm-3m", "share_of_atoms": 0.222, "formation_energy_eV_per_atom": -0.015, "structure_is_from": "Alexandria"}, {"formula": "Pd", "share_of_atoms": 0.111}], "energy_above_that_mixture_meV_per_atom": 30}, "notes_on_the_results": {"notes": ["No lower state came from starting with parallel or opposed spins."]}, "run_times": {"relaxation_and_ground_state": ["The learned potential PET-MAD, first guess at the structure, which DFT may not use (12 atoms): 13 s on 4 vCPUs (AMD EPYC).", "Our DFT code, r²SCAN single point, 11 runs (12 atoms): from 10 s (150 k-points, light settings) to 64 s (150 k-points, spin-polarised, light settings) on 4 vCPUs (Intel Xeon), summing to 5.9 min.", "Our DFT code, r²SCAN single point, 3 runs (24 atoms, spin-polarised, light settings): from 13 s (96 k-points) to 19 s (84 k-points) on 16 vCPUs (AMD EPYC), summing to 48 s.", "Our DFT code, r²SCAN relaxation, 2 runs (12 atoms, 4 steps): 13 s (180 k-points) and 19 s (392 k-points) on 16 vCPUs (Intel Xeon).", "Our DFT code, r²SCAN single point with band energies (12 atoms, 210 k-points, bands at 210 k-points): 10 s on 16 vCPUs (AMD EPYC).", "Our DFT code, r²SCAN single point with density of states (12 atoms, 108 k-points, 864-point k-mesh for the density of states): 12 s on 16 vCPUs (AMD EPYC).", "Our DFT code, r²SCAN+SOC single point with density of states (12 atoms, 108 k-points, 864-point k-mesh for the density of states): 50 s on 16 vCPUs (AMD EPYC).", "Together these used 65 vCPU-minutes."]}}